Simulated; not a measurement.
{"material": "amorphous Si₅₂Al₃₅B₁₃ oxide", "family": "silicate glasses and oxynitrides", "design": {"base": "Si", "second": "Al", "second_percent": 35, "third": "B", "third_percent": 13, "fourth": null, "fourth_percent": 0, "nitrogen": 0}, "nominal_atomic_percent": {"Al": 12.68, "B": 4.71, "O": 63.77, "Si": 18.84}, "method": "One cell of this glass, which learned potentials quenched from the melt and DFT then relaxed. One cell's values scatter about the glass's. Springs kept the hot anions from pairing. So fast a quench leaves more disorder than a real glass has, and the composition may really crystallise or unmix. VASP then calculated the cells in r²SCAN+rVV10 at one k-point, without spin. A learned potential proposes how the ions follow a strain or a field, and directions in which it slides are pinned. That can leave one cell's modulus a fifth too high. The moduli are Voigt's averages, an upper bound. Neighbours are counted within 1.32 times the cation's usual distance to its three nearest anions, and their means are over the cations. The mean bond length averages each kind of bond's median. The formation energy is from the elements' crystals and molecules, with no correction. The electrons' responses are plain r²SCAN's. The spectrum is of independent electrons on a finer mesh, with the empty bands raised by HSE06's shift. Tauc's line is fitted where α is 30,000 to 200,000 per cm, and no gap is given where it ends well below the cells' lowest transitions. The index is at 633 nm, from ε∞ in a finite field, with that spectrum's dispersion.", "check_against_measurements": {"summary": "Against measurements on dense films and bulk glasses of oxides and oxynitrides, this method's mean error, and its root-mean-square error in a change, were: density 1% low and 5% (45 cases); Young's modulus 18% low and 21% (29 cases); index 1% high and 3% (34 cases); dielectric constant κ 3% low and 37% (76 cases); Tauc gap 13% low and 23% (31 cases, and 1 with no value). Over amorphous materials of all sorts, they were 1% high and 2% for 50 bond lengths, and 1% high and 13% for 53 coordination numbers. No formation energy or thermal conductivity was compared.", "properties": {"density": {"bar": "met", "least_change_taken_as_resolved": "12%"}, "Young's modulus": {"bar": "missed, with an error in a change of 21% (23% among films), against a bar of 11% and 64% for predicting no change", "least_change_taken_as_resolved": "26%"}, "refractive index": {"bar": "missed, with an error in a change of 4.1% among films, against a bar of 3.5% and 19% for predicting no change", "least_change_taken_as_resolved": "7%"}, "dielectric constant κ": {"bar": "missed, with an error in a change of 37% (45% among films), against a bar of 15% and 90% for predicting no change", "least_change_taken_as_resolved": "57%"}, "Tauc gap": {"bar": "missed, with an error in a change of 23%, against a bar of 9% and 39% for predicting no change", "least_change_taken_as_resolved": "26%"}, "mean bond length": {"bar": "missed, with an error in a change of 2.7% among films, against a bar of 2% and 22% for predicting no change", "least_change_taken_as_resolved": "4%"}, "mean coordination number": {"bar": "missed, with an error in a change of 13% (15% among films), against a bar of 10% and 69% for predicting no change", "least_change_taken_as_resolved": "17%"}}}, "atoms_in_the_cell": {"Al": 13, "B": 5, "O": 65, "Si": 19}, "density_g_per_cm3": 2.37, "youngs_modulus_gpa": 60.955, "mean_coordination": 3.919, "mean_bond_length_angstrom": 1.653, "formation_energy_ev_per_atom": -2.925, "bulk_modulus_gpa": 51.298, "shear_modulus_gpa": 23.409, "failures": [], "structure_from_the_learned_potential": {"cubic_cell_side_angstrom": 11.186, "positions_angstrom": {"Al": [[8.159, 5.298, 8.104], [2.238, 0.046, 5.489], [11.121, 4.077, 10.007], [4.147, 6.98, 6.779], [2.062, 5.382, 0.435], [10.842, 1.1, 7.23], [6.226, 11.137, 3.927], [7.506, 0.195, 6.564], [8.598, 0.708, 2.803], [10.105, 3.157, 3.553], [0.696, 9.421, 4.391], [0.814, 1.37, 3.238], [8.571, 8.21, 7.684]], "B": [[6.206, 7.845, 8.394], [4.873, 1.409, 5.822], [6.472, 2.542, 2.411], [2.574, 4.324, 9.147], [1.951, 8.662, 6.814]], "O": [[5.112, 10.828, 9.892], [1.949, 1.708, 2.037], [11.027, 0.536, 8.779], [5.545, 4.537, 0.315], [7.117, 4.852, 9.396], [1.584, 0.838, 10.787], [6.164, 0.815, 5.472], [7.621, 3.197, 2.105], [8.047, 10.754, 4.199], [10.629, 2.469, 10.509], [0.441, 6.864, 8.424], [2.077, 7.173, 0.986], [5.373, 9.743, 3.624], [5.789, 9.307, 0.666], [9.963, 4.882, 8.732], [5.761, 7.096, 3.48], [8.858, 2.95, 4.718], [6.485, 6.997, 10.863], [9.374, 6.607, 7.082], [7.663, 7.883, 1.923], [8.382, 8.935, 10.992], [3.786, 0.021, 0.917], [6.803, 1.259, 2.892], [5.2, 2.941, 2.299], [4.94, 7.579, 8.24], [8.973, 1.211, 6.694], [10.266, 9.569, 4.917], [1.74, 9.431, 1.498], [3.434, 8.075, 3.164], [4.839, 2.655, 6.315], [9.911, 4.334, 2.37], [2.34, 3.452, 6.096], [2.016, 9.454, 5.633], [1.282, 3.951, 8.855], [7.791, 0.03, 10.114], [8.13, 7.981, 4.422], [10.309, 11.022, 11.088], [8.369, 10.854, 1.512], [7.264, 7.028, 7.966], [10.672, 2.865, 6.735], [3.398, 9.015, 10.669], [4.729, 8.118, 5.587], [8.134, 9.613, 6.447], [8.109, 5.246, 0.575], [10.204, 1.448, 2.953], [2.484, 7.47, 6.89], [0.842, 7.98, 3.456], [1.319, 11.035, 3.918], [0.268, 5.134, 6.291], [0.514, 3.036, 4.341], [7.838, 5.599, 3.227], [3.837, 0.646, 5.43], [4.283, 5.29, 6.365], [6.819, 9.087, 8.764], [1.01, 0.895, 6.264], [2.915, 5.205, 10.113], [6.532, 0.379, 7.915], [8.114, 3.907, 7.033], [0.733, 8.64, 10.292], [3.184, 4.694, 1.613], [3.669, 2.522, 0.223], [9.883, 8.878, 8.566], [0.422, 5.025, 0.157], [1.183, 9.269, 7.775], [3.599, 3.754, 8.392]], "Si": [[6.555, 10.678, 9.215], [4.796, 8.282, 4.021], [8.707, 9.384, 4.902], [2.722, 1.277, 0.691], [4.517, 10.089, 0.004], [1.966, 8.65, 0.088], [0.218, 8.433, 8.773], [0.78, 3.627, 5.91], [7.058, 8.275, 0.491], [8.786, 10.509, 0.009], [10.731, 5.829, 7.598], [9.011, 2.865, 6.297], [3.791, 3.841, 6.81], [2.037, 8.089, 2.424], [4.352, 3.744, 1.082], [0.008, 0.986, 10.305], [6.756, 5.368, 10.837], [8.393, 4.655, 2.026], [7.339, 7.115, 3.281]]}}, "structure_relaxed_by_dft": {"cubic_cell_side_angstrom": 11.149, "positions_angstrom": {"Al": [[8.12, 5.299, 8.041], [2.251, 0.053, 5.474], [11.058, 4.064, 9.962], [4.121, 6.987, 6.807], [2.053, 5.363, 0.434], [10.811, 1.114, 7.175], [6.207, 11.096, 3.905], [7.508, 0.192, 6.509], [8.594, 0.696, 2.813], [10.096, 3.161, 3.502], [0.705, 9.384, 4.394], [0.834, 1.367, 3.232], [8.492, 8.212, 7.696]], "B": [[6.163, 7.817, 8.391], [4.879, 1.428, 5.793], [6.466, 2.516, 2.369], [2.562, 4.296, 9.114], [1.929, 8.637, 6.832]], "O": [[5.068, 10.771, 9.793], [1.954, 1.71, 2.019], [10.968, 0.542, 8.724], [5.519, 4.524, 0.293], [7.096, 4.814, 9.334], [1.571, 0.834, 10.727], [6.164, 0.827, 5.446], [7.62, 3.164, 2.049], [8.03, 10.721, 4.217], [10.565, 2.461, 10.469], [0.418, 6.852, 8.426], [2.071, 7.139, 1.003], [5.385, 9.681, 3.611], [5.758, 9.285, 0.63], [9.918, 4.856, 8.687], [5.737, 7.022, 3.589], [8.841, 2.944, 4.655], [6.44, 6.973, 10.784], [9.328, 6.612, 7.072], [7.549, 7.83, 1.929], [8.364, 8.864, 10.974], [3.778, 0.029, 0.888], [6.796, 1.238, 2.863], [5.19, 2.912, 2.261], [4.885, 7.584, 8.282], [8.967, 1.213, 6.625], [10.249, 9.541, 4.939], [1.746, 9.397, 1.533], [3.434, 8.023, 3.186], [4.857, 2.674, 6.286], [9.902, 4.337, 2.32], [2.36, 3.491, 6.051], [2.003, 9.434, 5.653], [1.265, 3.929, 8.814], [7.73, 0.016, 10.161], [8.131, 7.933, 4.404], [10.282, 10.965, 11.038], [8.4, 10.747, 1.566], [7.196, 6.992, 7.917], [10.639, 2.879, 6.689], [3.355, 8.982, 10.622], [4.693, 8.152, 5.635], [8.103, 9.57, 6.433], [8.076, 5.247, 0.549], [10.197, 1.443, 2.933], [2.45, 7.436, 6.895], [0.839, 7.928, 3.478], [1.329, 10.992, 3.91], [0.262, 5.146, 6.255], [0.53, 3.035, 4.309], [7.808, 5.544, 3.207], [3.842, 0.663, 5.401], [4.306, 5.31, 6.381], [6.836, 9.055, 8.73], [1.038, 0.942, 6.232], [2.905, 5.189, 10.074], [6.583, 0.398, 7.889], [8.08, 3.917, 6.956], [0.689, 8.617, 10.309], [3.175, 4.677, 1.611], [3.65, 2.521, 0.183], [9.814, 8.861, 8.578], [0.419, 5.005, 0.144], [1.164, 9.249, 7.794], [3.587, 3.714, 8.362]], "Si": [[6.546, 10.655, 9.183], [4.783, 8.246, 4.061], [8.691, 9.337, 4.896], [2.708, 1.276, 0.664], [4.485, 10.055, 11.112], [1.941, 8.617, 0.116], [0.185, 8.418, 8.787], [0.795, 3.638, 5.875], [7.01, 8.233, 0.48], [8.768, 10.438, 0.041], [10.689, 5.824, 7.573], [8.984, 2.869, 6.237], [3.805, 3.85, 6.784], [2.038, 8.041, 2.446], [4.337, 3.726, 1.063], [11.141, 0.981, 10.254], [6.725, 5.346, 10.768], [8.375, 4.634, 1.986], [7.3, 7.057, 3.297]]}}, "run_times": ["melt and quench on the learned potential PET-MAD-S 1.6, 6 runs (97 to 102 atoms): 4,353 to 7,161 s each on 4 vCPUs (AMD EPYC, Intel Xeon).", "r²SCAN+rVV10 relaxation in VASP, 6 runs (97 to 102 atoms): 160 to 414 s each on 16 vCPUs (AMD EPYC, Intel Xeon).", "r²SCAN response to a field in VASP, 4 runs (97 to 102 atoms): 748 to 1,734 s each on 16 vCPUs (AMD EPYC, Intel Xeon).", "r²SCAN response to a field in VASP (again, by damped steps, as the Born charges had missed their sum rule), 3 runs (102 atoms): 1,578 to 2,540 s each on 16 vCPUs (AMD EPYC).", "r²SCAN+rVV10 force constants in VASP, 4 runs (97 to 102 atoms): 486 to 715 s each on 16 vCPUs (AMD EPYC).", "r²SCAN+rVV10 elastic constants in VASP, 6 runs (97 to 102 atoms): 672 to 2,057 s each on 16 vCPUs (AMD EPYC, Intel Xeon).", "HSE06 levels in VASP, 4 runs (97 to 102 atoms): 112 to 186 s each on 16 vCPUs (AMD EPYC, Intel Xeon).", "r²SCAN optical spectrum in VASP, 4 runs (97 to 102 atoms): 399 to 423 s each on 16 vCPUs (AMD EPYC, Intel Xeon)."]}